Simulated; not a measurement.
{"formula": "FeTe2", "space_group": "Pa-3", "property": "surface energy and work function", "of": {"face": "(1 0 0)", "termination": "half a plane of Fe, with Te at 0.82 Å beneath it as cut"}, "method": {"name": "r²SCAN on a slab", "program": "dft", "known_error": "In our r²SCAN tests on four faces of Fe and Ni, work functions were 0.25 to 1.0 eV too low, and Fe's mean surface energy matched measurement; other magnets' are untested."}, "notes": ["The slab was started in the crystal's magnetic order, and no other was tried at the face.", "The surface stress is rough: in our test on one face of a metal, it went from 0.8 to 1.9 N/m with the mesh and the thickness.", "The moments are sizes, for each element's outermost atoms, however deep those lie. Each is within a sphere whose radius is about 0.4 of its atom's shortest bond, so a change in that bond at the face changes the value by that alone.", "The cut leaves half of one plane on each side, and a face that ends in a whole plane can have very different values.", "The cut breaks 13.5 Fe–Te (2.75 to 2.79 Å) and 4.5 Te–Te (2.83 Å) bonds per nm², for the two new faces together.", "The slab is bare and stoichiometric. A learned potential (PET-OMat) chose its cut and starting positions, from which r²SCAN relaxed it. A reconstruction may have been missed, and no other thickness was tried.", "The values leave out spin–orbit coupling.", "The remaining notes are on the crystal's structure and ground state.", "r²SCAN can give a metal moments that are too large, or that the real one lacks, and can choose the wrong order."], "caution": "Some of these results are doubtful; see the notes after them.", "values": {"surface_energy_J_per_m2": 0.42, "work_function_eV": 4.95, "tensile_surface_stress_averaged_over_directions_N_per_m": 0.4, "outer_atoms_move_out_from_slab_middle_A": {"Fe": -2.03}, "moment_within_spheres_of_topmost_atoms_μB": {"Fe": 2.83}, "their_moment_within_spheres_in_the_crystal_μB": {"Fe": 3.18}}, "structure": {"cell": {"a": 6.667}, "sites": [["Fe", "4a", 0, 0, 0], ["Te", "8c", 0.3775, 0.3775, 0.3775]], "relaxed_in": "r²SCAN", "starting_structure": "a calculated one from the Materials Project", "slab": {"atoms": 24, "thickness_A": 13.4, "surface_cell": {"a": 6.64, "b": 6.68, "gamma": 90.0}}}, "ground_state": {"method": "r²SCAN", "program": "dft", "energy_above_hull_meV_per_atom": 47, "magnetic_order": "antiferromagnetic"}, "notes_on_the_results": {"notes": ["Relaxing forms new Fe–Te bonds of 2.57 Å in place of severed ones.", "It moves Fe atoms by up to 2.3 Å, so the values are of a face that has rearranged, and may no longer end as it was cut.", "Another cut of this face gives 0.31 J/m².", "The remaining notes are on the crystal's structure and ground state.", "Another structure of this formula, one from the Materials Project in space group Pnnm, lies 23 meV per atom below the crystal.", "In its magnetic order, a distortion strains the crystal by up to 0.4% and shifts atoms by up to 0.03 Å, which is averaged out in the structure that is given."]}, "run_times": {"this_property": ["The learned potential PET-OMat, first guess at the structure, which DFT may not use (12 atoms): 11 s on 4 vCPUs (Intel Xeon).", "The learned potential PET-OMat, screening and relaxations of candidate slabs, 4 runs (at most 96 atoms): from 59 s (1 face) to 5.1 min (8 faces) on 16 vCPUs, summing to 8.8 min.", "r²SCAN relaxation in a fixed cell, 4 runs (spin-polarised, cell with vacuum): from 2.4 min (24 atoms, 36 k-points, 5 steps) to 7.7 min (36 atoms, 24 k-points, 8 steps) on 16 vCPUs, summing to 22 min.", "r²SCAN single point, 7 runs (spin-polarised): from 57 s (12 atoms, 756 k-points) to 6.1 min (36 atoms, 36 k-points, cell with vacuum) on 16 vCPUs (AMD EPYC), summing to 19 min.", "Together these used 13 vCPU-hours.", "These runs were for 4 cuts of its faces together."]}}